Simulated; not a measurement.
{"formula": "CeSbTe", "space_group": "P4/nmm", "property": "a calculation that gave no result", "of": {"calculation": "magnetocrystalline anisotropy", "settings": {"functional": "r2SCAN", "self-consistent": false}}, "method": {"name": "magnetocrystalline anisotropy, for the crystal as relaxed in r²SCAN+rVV10", "program": "dft"}, "notes": ["The remaining notes are on the crystal's structure and ground state.", "r²SCAN leaves the 4f electron of trivalent Ce at the Fermi level, which can make an insulator a metal. A partly filled 4f shell has several states in r²SCAN, and a calculation can end in one that is up to 0.1 eV per atom above the lowest.", "r²SCAN+rVV10 can give a metal moments that are too large, or that the real one lacks, and can choose the wrong order."], "caution": "The crystal's structure or ground state is in some doubt; see the notes after the results.", "structure": {"origin_choice": 2, "cell": {"a": 4.364, "c": 9.408}, "sites": [["Ce", "2c", 0.25, 0.25, 0.2759], ["Sb", "2a", 0.75, 0.25, 0], ["Te", "2c", 0.25, 0.25, 0.6285]], "relaxed_in": "r²SCAN+rVV10", "starting_structure": "a calculated one from the Materials Project"}, "ground_state": {"method": "r²SCAN+rVV10", "program": "dft", "energy_above_hull_meV_per_atom": 0, "magnetic_order": "antiferromagnetic", "kind_of_order_is_decided_in_this_method": false}, "notes_on_the_results": {"notes": ["The anisotropy is not settled, since the spins' response to spin–orbit coupling could not be solved.", "The remaining notes are on the crystal's structure and ground state.", "The magnetic order is undecided, since the states that were compared may fill their orbitals differently."]}, "run_times": {"this_calculation": ["r²SCAN single point with force-theorem magnetic anisotropy, stopped by an error (12 atoms, 96 k-points, spin-polarised): 76 s on 16 vCPUs (AMD EPYC)."]}}